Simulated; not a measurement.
{"formula": "Ho2Ru2O7", "space_group": "Fd-3m", "property": "altermagnetism and spin splitting", "method": {"name": "r²SCAN", "program": "our DFT code", "known_error": "Its classing of a given order agreed with a second analysis for all 137 antiferromagnets in our tests, so it is as sure as the calculated order and structure."}, "notes": ["These values belong to the calculated collinear order, which may well not be the real one, and another order would have others.", "The class leaves out the moments of the 4f electrons that are held in the core, and so holds only while those have no order of their own.", "The remaining notes are on the crystal's structure and ground state.", "Ho is calculated as trivalent, with its 4f electrons held in the core, so their moment and levels are left out. Its PAW file is pslibrary's, regenerated with an added f projector that was set by agreement with VASP.", "r²SCAN can choose the wrong magnetic order, or give one to a crystal that really has none."], "caution": "Some of these results are doubtful; see the notes after them.", "values": {"is_altermagnet_without_4f_moments": false, "largest_spin_moment_within_a_sphere_without_4f_moments_μB": 1.18, "best_other_order_less_best_altermagnet_meV_per_magnetic_atom": null}, "structure": {"origin_choice": 2, "cell": {"a": 10.108}, "sites": [["Ho", "16c", 0, 0, 0], ["Ru", "16d", 0.5, 0.5, 0.5], ["O", "8a", 0.125, 0.125, 0.125], ["O", "48f", 0.4125, 0.125, 0.125]], "relaxed_in": "r²SCAN", "starting_structure": "a measured one from the Crystallography Open Database"}, "ground_state": {"method": "r²SCAN", "program": "our DFT code", "energy_above_hull_meV_per_atom": 0, "magnetic_order_without_4f_moments": "antiferromagnetic", "kind_of_order_is_decided_in_this_method": false}, "notes_on_the_results": {"notes": ["In the calculated order, spins are opposed in 2/3 of the Ru–Ru pairs at 3.57 Å. The real crystal's pattern can be another.", "It isn't an altermagnet, since a translation takes one spin's atoms to the other's, which makes the two spins' bands the same at every k-point. Of the orders that were searched, the best altermagnet lies within 1 meV per Ru of it, which is too close to rank. That compares the best order of each sort on the structure and k-points of the search's rougher runs, and so leaves out what each gains by relaxing. The two oppose about the same shares of the near pairs of spins, so a list of orders by those shares may show them as one.", "The remaining notes are on the crystal's structure and ground state.", "The magnetic order is undecided, since the states that were compared may fill their orbitals differently.", "In its magnetic order, a distortion shifts atoms by up to 0.02 Å, which is averaged out in the structure that is given.", "Without a U, the gap in r²SCAN of a compound with moments on an open d shell can be several times too narrow.", "The ground state leaves out spin–orbit coupling, which is strong on Ru, and can change or remove the moments, and with them the order and any gap."]}}